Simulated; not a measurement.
{"material": "amorphous Si₅₄Al₂₄Y₂₂ oxynitride with 18% N", "nominal_atomic_percent": {"Al": 9.15, "N": 11.14, "O": 50.75, "Si": 20.58, "Y": 8.38}, "how_its_cells_were_made": "The learned potential PET-MAD-S 1.6 cooled 6 melts of about 99 atoms (starting temperature 3900 to 4500 K) at 86 to 99 K/ps, with its pressure corrected to DFT's, to 45% of their starting temperature, and then to 300 K in a few ps. VASP, in r²SCAN+rVV10 without spin, then relaxed each glass's atoms and volume at 0 K. Springs kept the hot anions from pairing. So fast a quench leaves more disorder than a real glass has, and the composition may really crystallise or unmix.", "cell": "Number 2 of 6. One cell's values scatter about the glass's.", "atoms_in_the_cell": {"Al": 9, "N": 11, "O": 51, "Si": 21, "Y": 8}, "structure": {"method": "A learned potential's quench, last relaxed in r²SCAN+rVV10 by our DFT code.", "cubic_cell_side_angstrom": 10.854, "positions_angstrom": {"Al": [[5.94, 4.48, 9.96], [3.29, 9.52, 7.4], [3.01, 4.62, 3.25], [8.05, 9.64, 4.53], [9.22, 3.7, 3.12], [7.39, 1.54, 10.75], [3.62, 2.91, 8.45], [1.32, 1.2, 7.12], [8.0, 5.5, 4.86]], "N": [[9.28, 2.1, 6.77], [6.7, 9.05, 5.68], [6.92, 7.92, 10.26], [6.4, 0.71, 6.77], [6.57, 6.52, 4.4], [7.1, 0.16, 9.55], [1.98, 5.5, 6.96], [2.12, 2.9, 7.38], [7.57, 10.7, 3.05], [4.02, 9.93, 5.62], [0.7, 1.02, 5.42]], "O": [[4.17, 7.57, 4.15], [8.76, 9.02, 8.84], [1.91, 5.92, 3.25], [6.41, 1.59, 1.32], [8.05, 6.8, 6.4], [10.74, 2.96, 2.21], [5.06, 9.87, 7.95], [0.74, 1.0, 0.58], [8.95, 1.31, 0.92], [1.6, 6.43, 10.03], [4.54, 4.5, 8.63], [0.18, 0.57, 8.4], [0.46, 7.55, 7.95], [9.4, 5.61, 3.64], [7.54, 4.02, 3.82], [5.42, 6.74, 6.89], [8.85, 8.24, 3.94], [0.43, 7.02, 5.25], [8.42, 4.35, 6.07], [6.79, 5.28, 8.57], [0.6, 8.92, 10.4], [2.48, 8.15, 6.29], [10.19, 3.17, 10.51], [9.15, 5.57, 10.29], [10.06, 4.62, 8.02], [5.69, 7.44, 1.96], [2.65, 0.25, 7.78], [5.8, 1.93, 3.72], [8.26, 7.0, 1.65], [4.87, 1.71, 8.86], [8.46, 3.92, 1.51], [0.18, 3.91, 5.67], [2.6, 3.08, 10.02], [9.08, 10.69, 5.53], [4.94, 10.56, 2.38], [1.93, 8.57, 3.78], [2.39, 0.22, 2.79], [2.61, 8.74, 8.85], [2.92, 9.69, 0.74], [4.88, 3.56, 0.27], [2.86, 3.37, 1.98], [5.66, 4.07, 6.33], [7.5, 3.24, 10.14], [10.82, 7.47, 2.56], [6.44, 5.47, 0.5], [4.65, 5.22, 3.03], [9.32, 2.17, 4.11], [8.53, 9.75, 0.62], [10.22, 10.57, 2.58], [2.52, 3.68, 4.67], [3.63, 1.25, 0.63]], "Si": [[5.3, 6.72, 3.36], [5.82, 0.5, 8.37], [6.82, 7.04, 0.82], [8.82, 4.12, 10.78], [9.22, 7.1, 2.91], [1.31, 6.97, 6.64], [7.72, 9.35, 10.08], [3.24, 8.67, 4.85], [5.57, 5.19, 7.45], [9.9, 1.29, 5.37], [6.17, 0.72, 2.7], [6.6, 7.37, 5.86], [1.78, 4.04, 6.15], [3.46, 2.86, 0.54], [5.58, 10.14, 6.25], [10.47, 2.09, 0.86], [1.05, 7.13, 3.77], [9.75, 3.73, 6.72], [3.53, 10.84, 1.67], [1.34, 7.86, 9.4], [8.8, 10.72, 1.9]], "Y": [[9.01, 0.09, 7.79], [8.55, 6.74, 8.59], [1.09, 4.61, 9.07], [0.95, 9.45, 1.74], [6.21, 3.76, 2.18], [1.81, 10.79, 9.79], [1.38, 1.92, 3.59], [7.04, 2.59, 5.55]]}}, "density": {"method": "The volume that VASP's r²SCAN+rVV10 gave after the learned potential's quench.", "known_error": "It was 4% from the measured density (root mean square) in 45 oxide glasses and dense films.", "g_per_cm3": 3.26}, "thermal_conductivity": {"method": "Calculated by the harmonic theory of Allen and Feldman, in r²SCAN+rVV10 without spin, by our plane-wave PAW DFT code. That relaxed the cell's atoms again at its volume, to 0.003 eV/Å, and found its force constants by perturbation theory, at 500 eV and Γ. They were interpolated to 4×4×4 wavevectors, with the long-ranged forces of the Born charges. A mode's diffusivity sums its couplings to the others by the heat flux, and we gave that sum's delta function a Gaussian's standard deviation of 1.5 meV, which is four spacings of the lower half of the modes. The modes have Bose–Einstein statistics, and the structure is frozen at every temperature. Anharmonicity, the long free paths of sound waves, any electrons' heat and a film's interfaces are left out.", "known_error": "It usually reads low, and it failed its check on films. For about 55 bulk oxide glasses at room temperature, it gave a median 0.8 of the measured value, and 0.65 to 1.1 for eight in ten. About a quarter of those were measured as diffusivities, which we multiplied by our own heat capacities. For 19 oxide and nitride films the median was 0.8 too, but that range was 0.5 to 1.6, and it predicted the changes between one laboratory's films no better than assuming none. In–Zn and In–Ga–Zn oxides read 0.45 to 0.75, and no oxide of Hf or Zr could be checked. Other temperatures are nearly unchecked, and the cold values can be much lower still, as Si₃N₄'s was at 100 K.", "at_300_k_w_per_m_k": 0.85, "along_x_y_and_z_at_300_k_w_per_m_k": [0.771, 0.884, 0.893], "by_temperature_w_per_m_k": {"100 K": 0.388, "150 K": 0.559, "200 K": 0.686, "250 K": 0.78, "300 K": 0.85, "400 K": 0.944, "500 K": 1.0, "600 K": 1.04}}, "dielectric_response": {"method": "Perturbation theory in r²SCAN+rVV10 by our DFT code, on a shifted 2×2×2 mesh, with the ions' part from the harmonic modes at Γ. One soft mode can dominate that part in a cell.", "known_error": "These weren't themselves checked against measurements. In 356 oxide cells both constants were a median 2% above those of a method in VASP, whose static constant erred by about 25% against measured oxides. That one was 1.6 to 1.8 times too high for five of nine films with much La or Zr, and only 0.4 to 0.6 of the four highest measured constants, those of Nb₂O₅, SrTa₂O₆, LaLuO₃ and a bismuth borate.", "electronic_dielectric_constant": 2.96, "static_dielectric_constant": 8.2, "mean_born_charges_e": {"Al": 2.8, "N": -2.16, "O": -1.88, "Si": 3.14, "Y": 3.58}}, "run_times": ["r²SCAN+rVV10 relaxation, perturbation theory with a field and Allen–Feldman sums in our DFT code (100 atoms): 304 s on 16 vCPUs (AMD EPYC)."]}